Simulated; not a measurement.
{"formula": "ZrGaAl6", "space_group": "Cmmm", "property": "electric field gradients and quadrupole couplings", "method": {"name": "r²SCAN", "program": "dft", "known_error": "In our tests on 74 crystals, none a known magnet or with a U, 83 quadrupole couplings lay typically 10% from the measured ones, but small ones can be far off, and in four salts with nearly degenerate d orbitals Fe's Mössbauer splittings were mostly 1.6 to 3 times too large."}, "notes": ["The gradients are for atoms at rest. Vzz is the tensor's principal value of largest size. A coupling is the size of eQVzz/h, for the isotope's tabulated quadrupole moment Q (Stone, IAEA, INDC(NDS)-0833, 2021). A site's number counts its element's sites in the structure's order.", "The gradients are those of the magnetic state, whose order, uneven filling of the orbitals or slight distortion can give a site a gradient or an asymmetry that the structure's symmetry forbids. Where it makes a site's atoms differ, the largest is given. An NQR line leaves out the hyperfine field of that order, which would split it."], "caution": "Some of these results are doubtful; see the notes after them.", "structure": {"cell": {"a": 5.938, "b": 9.453, "c": 4.832}, "sites": [["Zr", "2a", 0, 0, 0], ["Ga", "2b", 0.5, 0, 0], ["Al", "4e", 0.25, 0.25, 0], ["Al", "4h", 0.2823, 0, 0.5], ["Al", "4j", 0, 0.2245, 0.5]], "relaxed_in": "r²SCAN", "starting_structure": "a calculated one from the Alexandria database"}, "values": {"sites": {"Zr": {"Vzz_1e21_V_per_m2": 1.3, "asymmetry": 0.87, "isotope": "91Zr", "quadrupole_coupling_size_MHz": 5.52, "highest_NQR_line_MHz": 1.49}, "Ga": {"Vzz_1e21_V_per_m2": -6.75, "asymmetry": 0.16, "isotope": "69Ga", "quadrupole_coupling_size_MHz": 27.9, "highest_NQR_line_MHz": 14.0}, "Al1": {"Vzz_1e21_V_per_m2": -2.77, "asymmetry": 0.13, "Vzz_axis": "towards a neighbouring Zr", "isotope": "27Al", "quadrupole_coupling_size_MHz": 9.81, "highest_NQR_line_MHz": 2.93}, "Al2": {"Vzz_1e21_V_per_m2": -1.85, "asymmetry": 0.9, "Vzz_axis": "along a (towards a neighbouring Al)", "isotope": "27Al", "quadrupole_coupling_size_MHz": 6.57, "highest_NQR_line_MHz": 1.77}, "Al3": {"Vzz_1e21_V_per_m2": 0.22, "asymmetry": 0.07, "Vzz_axis": "along b", "isotope": "27Al", "quadrupole_coupling_size_MHz": 0.792, "highest_NQR_line_MHz": 0.237}}}, "ground_state": {"method": "r²SCAN", "program": "dft", "energy_above_hull_meV_per_atom": 121, "magnetic_order": "antiferromagnetic", "kind_of_order_is_decided_in_this_method": false}, "notes_on_the_results": {"notes": ["At Al3, a coarser mesh of k-points changes the gradient by 17%.", "By Löwdin's projections, Al1's p orbital along the axis of Vzz holds 0.77 electrons, and the two across it 0.62 each on average; Al2's p orbital along the axis of Vzz holds 0.75 electrons, and the two across it 0.67 each on average; Al3's p orbital along the axis of Vzz holds 0.68 electrons, and the two across it 0.70 each on average. These counts move charge from anions to cations, so they compare only between sites with like neighbours, and to about 0.03 electron. In our tests an imbalance of under 0.2 electron followed the gradient poorly.", "At Zr and Ga, a coarser mesh of k-points may change the gradient by up to a quarter, or by 0.04 × 10²¹ V/m² where it is small.", "Where the asymmetry is near 1, Vzz's sign and axis say little.", "The remaining notes are on the crystal's structure and ground state.", "The magnetic order is undecided, since the lowest states are too close to rank with confidence. DFT often gives a metal weak moments that the real one lacks, so this one's may not be real."]}, "run_times": {"this_property": ["r²SCAN single point with electric field gradients, 2 runs (16 atoms, spin-polarised): 26 s (336 k-points) and 51 s (720 k-points) on 16 vCPUs (AMD EPYC).", "r²SCAN single point (16 atoms, 336 k-points, spin-polarised): 50 s on 16 vCPUs (Intel Xeon).", "Together these used 34 vCPU-minutes."]}}